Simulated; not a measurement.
{"formula": "Cu3InTiS4", "space_group": "P2_1/m", "property": "spin–orbit splittings at the band edges", "method": {"name": "r²SCAN with spin–orbit coupling", "program": "dft", "known_error": "In our tests on 11 semiconductors with no atom heavier than tellurium, r²SCAN's split-off energies were typically 5% under the measured ones (in Carrier and Wei, arXiv:cond-mat/0403409), while its gaps are usually too narrow, and its spin splittings have had only one test against measurement (Sakano et al., arXiv:1205.3005)."}, "notes": ["The bands, and so the gap, were made self-consistent with spin–orbit coupling, with no atom moved.", "The crystal has an inversion, which with time reversal keeps every level twofold, so no band's spins are split.", "Coordinates of k are in the reciprocal axes of the conventional cell.", "The remaining notes are on the crystal's structure and ground state.", "r²SCAN puts Cu's and Ag's filled d levels too high, so such a compound's gap is typically 0.6 to 1.1 eV too narrow, and can close."], "caution": "The crystal's structure or ground state is in some doubt; see the notes after the results.", "structure": {"cell": {"a": 5.561, "b": 7.382, "c": 9.665, "beta": 108.25}, "sites": [["Cu", "2e", 0.1374, 0.25, 0.2861], ["Cu", "4f", 0.2684, 0.0075, 0.4972], ["In", "2e", 0.0466, 0.25, 0.8752], ["Ti", "2e", 0.6332, 0.25, 0.2775], ["S", "2e", 0.7822, 0.25, 0.089], ["S", "2e", 0.9744, 0.25, 0.4926], ["S", "4f", 0.3954, 0.5018, 0.2882]], "relaxed_in": "r²SCAN", "starting_structure": "a calculated one from the Open Quantum Materials Database"}, "values": {"r²SCAN_gap_without_the_coupling_eV": 1.37, "r²SCAN_gap_with_the_coupling_eV": 1.36, "valence_top_at": "near k = (0.4, 0, −0.58)", "conduction_bottom_at": "near k = (0, 0.29, 0.5)", "valence_spin_splitting_meV": 0, "valence_spin_splitting_coefficient_α_eV_Å": 0, "conduction_spin_splitting_meV": 0, "conduction_spin_splitting_coefficient_α_eV_Å": 0}, "ground_state": {"method": "r²SCAN", "program": "dft", "energy_above_hull_meV_per_atom": 122, "magnetic_order": "none"}, "notes_on_the_results": {"notes": ["Without the coupling, neither edge is a threefold level that lies clear of the other bands, so no split-off energy is given.", "The remaining notes are on the crystal's structure and ground state.", "The crystal's relaxation moved far from the starting structure."]}, "run_times": {"this_property": ["r²SCAN+SOC single point with band energies (18 atoms, 24 k-points, with a search for the band edges over many further k-points): 23 s on 16 vCPUs (AMD EPYC)."]}}